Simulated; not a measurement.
{"formula": "CaScMg2Au4", "space_group": "R-3m", "property": "Bader charges", "method": {"name": "r²SCAN, with Bader's analysis of the density", "program": "our DFT code", "known_error": "In our tests on over 100 crystals, our DFT code's and VASP's mean charges of an element differed by 0.01 e in the median, and by about 0.3 e at most, in perchlorates, where our DFT code's match a calculation with all the electrons."}, "notes": ["Sites are numbered by element in the order of the structure's list, and are given only where an element's atoms differ by 0.05 e or more.", "A Bader charge is not an oxidation state: in a salt it's usually smaller, and in an alloy it also counts how the atoms share the space.", "Our own script averages the atoms' charges, and gives any maximum of the density on a bond between two like atoms of a non-metal or metalloid to those atoms.", "Electrons between the atoms, as in an electride, count as an atom's unless the density has a maximum there.", "The values leave out spin–orbit coupling."], "values": {"mean_charges_e": {"Ca": 1.39, "Sc": 1.67, "Mg": 1.57, "Au": -1.55}, "charges_of_unlike_sites_e": {"Au1": -1.5, "Au2": -1.61}, "mean_basin_volumes_Å3": {"Ca": 12.6, "Sc": 10.6, "Mg": 6.4, "Au": 30.1}}, "structure": {"cell": {"a": 4.759, "c": 23.94}, "sites": [["Ca", "3a", 0, 0, 0], ["Sc", "3b", 0, 0, 0.5], ["Mg", "6c", 0, 0, 0.2483], ["Au", "6c", 0, 0, 0.1299], ["Au", "6c", 0, 0, 0.3841]], "relaxed_in": "r²SCAN", "starting_structure": "a calculated one from the Alexandria database"}, "ground_state": {"method": "r²SCAN", "program": "our DFT code", "energy_above_hull_meV_per_atom": 27, "magnetic_order": "none"}, "run_times": {"this_property": ["Our DFT code, r²SCAN single point with Bader charges (8 atoms, 784 k-points): 31 s on 4 vCPUs (Intel Xeon)."]}}